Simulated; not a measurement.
{"series": "Guests put into the same voids of amorphous Ni₆₀Nb₄₀, in which only the guest changes", "guest": "Sn", "host": "amorphous Ni₆₀Nb₄₀", "what": "One extra Sn atom, put in turn into each cell's roomiest void and the roomiest that lies 4.5 Å or more from that, and the lowest way that was found out of the place in which it comes to rest. That can be the site of a host atom, which it has pushed away. These are single hops, often uphill or with neighbours moving too, and not a path across the film.", "method": "Plane-wave PAW DFT in our DFT code, in neutral cells at the host's own lattice, with a Gaussian smearing of 0.1 eV and no vibrational terms. r²SCAN relaxed the atoms to about 0.025 eV/Å, and ran climbing-image elastic bands to 0.06, at the one k-point (¼, ¼, ¼) and without the program's default test that a top has only one unstable direction. Its energies are single points with a search for lower electronic states, on a shifted 2×2×2 mesh, with a smooth cutoff centred on 510 eV, and are extrapolated to no smearing. PBEsol and RPBE have the same structures, scaled to the host's volume in that functional, with no relaxation or search of their own, so a very low barrier can come out negative. They start from r²SCAN's state, or for a foreign guest from V to Ni afresh, with a moment on it.", "search": "The learned potential PET-MAD-S 1.6 let the guest fall, up to six times, to any lower state that it found within 2 Å or behind a barrier under 0.3 eV. It then pulled it in up to 16 directions until it rested in a well 2 Å or more away, and relaxed up to six of those paths. r²SCAN ran up to four of the lowest. From r²SCAN's start, another learned potential then made bands to up to 32 points around the guest, and r²SCAN ran up to three of the lowest. Where r²SCAN met a lower start, both searches proposed again from there, for up to six rounds in all. r²SCAN's lowest band from the last start that moves the guest 1.8 Å or more is given, with any that ends in a well preferred. In 1 of the voids a like guest's result pointed to a much lower path or site, so its path, or its whole structure with this guest in its place, was tried too, with more rounds from any lower start. ", "definitions": "The solution energy is the cell's with the guest, less the host's and that of an atom of the guest's element. Where the host relaxed to a lower state once the guest was taken out, that state is the reference (host_settled_by_eV). The barrier is the path's top over its start, and the top over the element is the sum of those two. Any settling of the glass along the path counts in its top and end. An element's reference is its crystal, relaxed in each functional: white (β) Sn. A rate is (kT/h) exp(−barrier/kT), with that prefactor assumed, for a guest that is already at the start. It ignores the hop back, and so is no rate of diffusion. Neighbours lie within 0.45 Å of the sum of the two covalent radii. Charges and volumes are Bader's, and are null where the program warned of unstable basins at or beside the guest, and for Be, whose charges proved erratic. Moments are Hirshfeld's, and in a host that is otherwise no magnet a small one on the cell alone may be an artefact. atoms_near lists those within 3.6 Å of the guest, by their x, y and z from it in Å. band is at the one k-point, and gives each image's distance of the guest from its start in Å, and its energy in eV. Of the other bands, an unfinished one was usually stopped as too high, so its top is no saddle, and one to no well ends under 0.05 eV below its top. band's_warnings are the program's own codes. estimated_change_at_a_relaxed_volume_eV comes from the pressures and the bulk modulus, and isn't included in any value.", "lab_check": "This missed its check. In 16 scored cases in glasses of metals alone, the main method's mean barrier was on average 48% from the measured activation energy of diffusion (Hahn et al., 1987; Dörner and Mehrer, 1991; Sharma et al., 1994; Faupel et al., 2003; Rigoni et al., 2024), and too low in all, where our mark was 20%. So these single hops' barriers and rates shouldn't be taken for those of long-range diffusion. Changes between guests in one glass were off by a mean of 0.18 eV, or 65% of their measured size, and 8 of the 8 over 0.3 eV had the right sign. Ag's mean barrier in CuZr was 32% over a doubtful measurement that we had set aside beforehand. No solution energy was checked.", "known_errors": "Sites differ, so in nitrides and carbides a case's mean solution energy has a standard error of about 0.24 eV (34% of its typical size), and its mean barrier one of 0.23 eV (18%). In other hosts those are 0.16 eV (26%) and 0.18 eV (16%). A missed path leaves a barrier too high, and a missed site leaves a solution energy too high and usually its barrier too low. A settling of the glass that no run exposed counts as binding, and leaves a solution energy too low. The later rounds of the search lowered the first round's top by over 0.1 eV in 161 of 791 voids. In 5% of hops the motion across the top is chiefly the host's, so the barrier of the guest's own step may differ. In 15 cases, a search twice as hard from another seed moved 90 solution energies by a mean of 0.24 eV (31% of their mean size): 22 down and 14 up by over 0.1 eV, and at worst by 2.0. It moved 88 barriers by a mean of 0.29 eV (22% of their mean size): 22 down and 24 up by over 0.1 eV, and at worst by 2.5. It moved those 15 cases' mean barriers by a mean of 0.16 eV (12% of their mean size). Going from the one k-point to the mesh moved 1309 barriers of voids and vacancies by a mean of 0.05 eV (5% of their mean size), and a 3×3×3 mesh then moved 16 voids' barriers by a mean of 0.02 eV (1% of their mean size). VASP's r²SCAN, on the same structures, differed from 23 barriers by a mean of 0.005 eV (0.5% of their mean size). The test of a top's order left 13 voids' barriers unchanged, 12 of them in metallic glasses. Three more, in trial cells of nitrides, gave no comparison, as the repeat found a lower start. No larger cell was tried.", "the_host": {"cells": "3 periodic cells with no surface, chosen from four or five for a low energy and no strong Bragg peak, though so small a cell can be partly ordered or demixed. Learned potentials quenched them from the melt (NEP89, under 1 GPa, at about 1, 2 and 6 K/ps). The learned PET-MAD-S 1.6 annealed each briefly and kept whichever of 580 or more local disturbances, swaps of unlike atoms among them, lowered it, and r²SCAN relaxed it to about zero stress. Such a glass can still settle further, and a deposited film can be more porous, less pure or crystalline.", "atoms_in_a_cell": {"Nb": 40, "Ni": 60}, "in_r²SCAN_without_spin": {"density_g_cm3": 8.9, "one_cell's_rough_bulk_modulus_GPa": 210, "states_at_the_Fermi_level_per_eV_and_atom": 0.9, "mean_Bader_charges_e": {"Nb": 0.94, "Ni": -0.62}}}, "over_the_voids": {"solution_energy_eV": {"count": 6, "mean": {"r²SCAN": 0.38, "PBEsol": 0.4, "RPBE": 0.43}, "r²SCAN's_range": [-0.21, 1.0], "r²SCAN's_standard_error": 0.21, "methods'_agreement_beyond_0.05_eV": {"on_each_member's_sign": {"agree": 6, "disagree": 0}, "on_each_pair's_order": {"agree": 14, "disagree": 0, "too_close_to_tell": 1}}}, "barrier_eV": {"count": 6, "mean": {"PBEsol": 1.68, "RPBE": 1.54}, "r²SCAN's_range": [1.21], "r²SCAN's_standard_error": 0.14, "methods'_agreement_beyond_0.05_eV": {"on_each_member's_sign": {"agree": 6, "disagree": 0}, "on_each_pair's_order": {"agree": 14, "disagree": 0, "too_close_to_tell": 1}}}, "top_over_the_element_eV": {"count": 6, "mean": {"PBEsol": 2.08, "RPBE": 1.98}, "r²SCAN's_range": [2.53], "r²SCAN's_standard_error": 0.16, "methods'_agreement_beyond_0.05_eV": {"on_each_member's_sign": {"agree": 6, "disagree": 0}, "on_each_pair's_order": {"agree": 13, "disagree": 1, "too_close_to_tell": 1}}}}, "voids": [{"cell": 1, "took_the_site_of_a_host_atom": "Ni", "solution_energy_eV": {"PBEsol": 0.73, "RPBE": 0.73}, "barrier_eV": {"PBEsol": 1.85, "RPBE": 1.71}, "top_over_the_element_eV": {"PBEsol": 2.58, "RPBE": 2.44}, "end_over_start_eV": {"RPBE": 1.14}, "log10_of_the_hop's_rate_per_s": {"100 °C": {"r²SCAN": -11.8, "PBEsol": -12.1, "RPBE": -10.2, "spread": 1.9}, "400 °C": {"r²SCAN": -0.6, "PBEsol": -0.7, "RPBE": 0.4, "spread": 1.1}}, "in_r²SCAN": {"start's_distance_from_the_void_Å": 1.5, "at_the_start": {"neighbours": {"Nb": {"count": 8, "shortest_Å": 2.77, "mean_Å": 2.94}, "Ni": {"count": 4, "shortest_Å": 2.55, "mean_Å": 2.62}}, "charge_e": -0.34, "volume_Å³": 18.9, "moment_μB": 0.0}, "host_atoms_displaced_over_1_Å_at_the_start": {"Nb": 1, "Ni": 5}, "rise_in_the_cell's_pressure_on_insertion_GPa": 3.41, "estimated_change_at_a_relaxed_volume_eV": {"solution_energy": -0.23, "barrier": -0.08}, "at_the_top": {"neighbours": {"Nb": {"count": 6, "shortest_Å": 2.69, "mean_Å": 2.96}, "Ni": {"count": 6, "shortest_Å": 2.39, "mean_Å": 2.55}}, "charge_e": -0.1, "volume_Å³": 17.0, "moment_μB": 0.0}, "moving_most_across_the_top": "Ni, 2.4 Å from the guest", "at_the_end": {"neighbours": {"Nb": {"count": 4, "shortest_Å": 2.7, "mean_Å": 2.81}, "Ni": {"count": 6, "shortest_Å": 2.37, "mean_Å": 2.57}}, "charge_e": -0.05, "volume_Å³": 17.6, "moment_μB": 0.0}, "jump_Å": 2.43, "neighbours_left_behind": 7, "other_atoms_that_moved_over_1_Å": ["Ni 2.8", "Ni 2.7", "Ni 2.3", "Nb 1.1"], "band": [[0.0, 0.0], [0.2, 0.58], [0.6, 1.12], [0.7, 1.74], [0.6, 1.67], [0.9, 1.83], [1.3, 1.62], [1.6, 1.59], [1.7, 1.54], [2.2, 1.58], [2.4, 1.35]], "other_bands'_tops_eV": ["2.61", "2.50 (unfinished)", "2.86 (unfinished)", "2.94 (unfinished)", "2.97 (unfinished)"], "moved_with_spin": false, "rise_in_the_cell's_pressure_from_start_to_top_GPa": 0.56}}, {"cell": 1, "solution_energy_eV": {"r²SCAN": 0.11, "PBEsol": 0.15, "RPBE": 0.32}, "barrier_eV": {"PBEsol": 1.44, "RPBE": 1.29}, "top_over_the_element_eV": {"PBEsol": 1.59, "RPBE": 1.61}, "end_over_start_eV": {"PBEsol": 0.33, "RPBE": 0.22}, "log10_of_the_hop's_rate_per_s": {"100 °C": {"r²SCAN": -6.1, "PBEsol": -6.6, "RPBE": -4.6, "spread": 2.0}, "400 °C": {"r²SCAN": 2.6, "PBEsol": 2.4, "RPBE": 3.5, "spread": 1.1}}, "in_r²SCAN": {"start's_distance_from_the_void_Å": 0.5, "at_the_start": {"neighbours": {"Nb": {"count": 6, "shortest_Å": 2.83, "mean_Å": 3.04}, "Ni": {"count": 6, "shortest_Å": 2.36, "mean_Å": 2.46}}, "charge_e": 0.0, "volume_Å³": 16.6, "moment_μB": 0.0}, "host_atoms_displaced_over_1_Å_at_the_start": {}, "rise_in_the_cell's_pressure_on_insertion_GPa": 3.2, "estimated_change_at_a_relaxed_volume_eV": {"solution_energy": -0.2, "barrier": -0.07}, "at_the_top": {"neighbours": {"Nb": {"count": 5, "shortest_Å": 2.93, "mean_Å": 3.01}, "Ni": {"count": 7, "shortest_Å": 2.39, "mean_Å": 2.54}}, "charge_e": 0.13, "volume_Å³": 16.7, "moment_μB": 0.0}, "moving_most_across_the_top": "Ni, 2.4 Å from the guest", "at_the_end": {"neighbours": {"Nb": {"count": 6, "shortest_Å": 2.82, "mean_Å": 3.02}, "Ni": {"count": 7, "shortest_Å": 2.46, "mean_Å": 2.68}}, "charge_e": 0.05, "volume_Å³": 17.7, "moment_μB": 0.0}, "jump_Å": 1.99, "neighbours_left_behind": 5, "other_atoms_that_moved_over_1_Å": ["Ni 2.6", "Ni 1.0"], "band": [[0.0, 0.0], [0.1, 0.11], [0.2, 0.47], [0.2, 1.1], [0.3, 1.37], [0.6, 1.33], [1.0, 1.22], [1.6, 0.65], [1.9, 0.38], [2.0, 0.3]], "other_bands'_tops_eV": ["1.64", "1.65 (unfinished)", "1.88 (unfinished)", "1.93 (unfinished)", "1.94 (unfinished)"], "moved_with_spin": false, "rise_in_the_cell's_pressure_from_start_to_top_GPa": 0.54}}, {"cell": 2, "took_the_site_of_a_host_atom": "Nb", "solution_energy_eV": {"r²SCAN": 0.87, "PBEsol": 0.87, "RPBE": 0.84}, "barrier_eV": {"r²SCAN": 1.65, "PBEsol": 1.64, "RPBE": 1.51}, "top_over_the_element_eV": {"r²SCAN": 2.53, "PBEsol": 2.51, "RPBE": 2.34}, "end_over_start_eV": {"r²SCAN": 1.25, "PBEsol": 1.27, "RPBE": 1.25}, "log10_of_the_hop's_rate_per_s": {"100 °C": {"r²SCAN": -9.5, "PBEsol": -9.3, "RPBE": -7.5, "spread": 2.0}, "400 °C": {"r²SCAN": 0.8, "PBEsol": 0.9, "RPBE": 1.9, "spread": 1.1}}, "in_r²SCAN": {"start's_distance_from_the_void_Å": 1.6, "at_the_start": {"neighbours": {"Nb": {"count": 6, "shortest_Å": 2.78, "mean_Å": 2.85}, "Ni": {"count": 6, "shortest_Å": 2.55, "mean_Å": 2.66}}, "charge_e": -0.26, "volume_Å³": 18.0, "moment_μB": 0.0}, "host_atoms_displaced_over_1_Å_at_the_start": {"Nb": 1, "Ni": 2}, "rise_in_the_cell's_pressure_on_insertion_GPa": 3.35, "estimated_change_at_a_relaxed_volume_eV": {"solution_energy": -0.23, "barrier": -0.1}, "at_the_top": {"neighbours": {"Nb": {"count": 5, "shortest_Å": 2.7, "mean_Å": 2.81}, "Ni": {"count": 5, "shortest_Å": 2.4, "mean_Å": 2.64}}, "charge_e": -0.21, "volume_Å³": 18.3, "moment_μB": 0.0}, "moving_most_across_the_top": "Nb, 2.7 Å from the guest", "at_the_end": {"neighbours": {"Nb": {"count": 7, "shortest_Å": 2.89, "mean_Å": 3.15}, "Ni": {"count": 7, "shortest_Å": 2.46, "mean_Å": 2.71}}, "charge_e": 0.1, "volume_Å³": 18.1, "moment_μB": 0.0}, "jump_Å": 2.69, "neighbours_left_behind": 6, "other_atoms_that_moved_over_1_Å": ["Nb 2.6", "Nb 2.0", "Ni 1.8", "Nb 1.2", "Ni 1.0"], "band": [[0.0, 0.0], [0.1, 0.14], [0.1, 0.27], [0.2, 0.4], [0.5, 0.79], [1.0, 1.14], [1.5, 1.57], [1.8, 1.52], [2.1, 1.52], [2.5, 1.31], [2.7, 1.23]], "other_bands'_tops_eV": ["1.63", "1.63", "1.95 (unfinished)", "2.07 (unfinished)", "2.27 (unfinished)", "2.64 (unfinished)"], "moved_with_spin": false, "rise_in_the_cell's_pressure_from_start_to_top_GPa": 0.67}}, {"cell": 2, "took_the_site_of_a_host_atom": "Ni", "solution_energy_eV": {"r²SCAN": 1.0, "PBEsol": 0.99, "RPBE": 0.95}, "barrier_eV": {"r²SCAN": 1.21, "PBEsol": 1.19, "RPBE": 1.08}, "top_over_the_element_eV": {"r²SCAN": 2.21, "PBEsol": 2.18, "RPBE": 2.02}, "end_over_start_eV": {"r²SCAN": 0.37, "PBEsol": 0.36, "RPBE": 0.39}, "log10_of_the_hop's_rate_per_s": {"100 °C": {"r²SCAN": -3.4, "PBEsol": -3.2, "RPBE": -1.6, "spread": 1.8}, "400 °C": {"r²SCAN": 4.1, "PBEsol": 4.2, "RPBE": 5.1, "spread": 1.0}}, "in_r²SCAN": {"start's_distance_from_the_void_Å": 2.8, "at_the_start": {"neighbours": {"Nb": {"count": 7, "shortest_Å": 2.8, "mean_Å": 3.0}, "Ni": {"count": 7, "shortest_Å": 2.49, "mean_Å": 2.68}}, "charge_e": -0.13, "volume_Å³": 17.7, "moment_μB": 0.0}, "host_atoms_displaced_over_1_Å_at_the_start": {"Ni": 2}, "rise_in_the_cell's_pressure_on_insertion_GPa": 3.33, "estimated_change_at_a_relaxed_volume_eV": {"solution_energy": -0.22, "barrier": -0.09}, "at_the_top": {"neighbours": {"Nb": {"count": 4, "shortest_Å": 2.81, "mean_Å": 2.92}, "Ni": {"count": 7, "shortest_Å": 2.44, "mean_Å": 2.74}}, "charge_e": 0.0, "volume_Å³": 18.8, "moment_μB": 0.0}, "moving_most_across_the_top": "Ni, 6.1 Å from the guest", "at_the_end": {"neighbours": {"Nb": {"count": 4, "shortest_Å": 2.89, "mean_Å": 2.96}, "Ni": {"count": 10, "shortest_Å": 2.5, "mean_Å": 2.74}}, "charge_e": 0.08, "volume_Å³": 17.6, "moment_μB": 0.0}, "jump_Å": 2.45, "neighbours_left_behind": 7, "other_atoms_that_moved_over_1_Å": ["Ni 2.6", "Nb 2.5", "Ni 2.4", "Ni 2.4", "Ni 1.9", "Nb 1.4", "Ni 1.2", "Ni 1.2"], "band": [[0.0, 0.0], [0.0, 0.22], [0.1, 0.23], [0.2, 0.37], [0.7, 0.88], [1.5, 1.1], [1.8, 1.25], [2.1, 1.1], [2.3, 0.88], [2.4, 0.69], [2.5, 0.44]], "other_bands'_tops_eV": ["1.45", "1.46", "1.47", "1.47", "1.47 (unfinished)", "2.02 (unfinished)"], "moved_with_spin": false, "rise_in_the_cell's_pressure_from_start_to_top_GPa": 0.61}}, {"cell": 3, "took_the_site_of_a_host_atom": "Ni", "solution_energy_eV": {"r²SCAN": -0.12, "PBEsol": -0.15, "RPBE": -0.1}, "barrier_eV": {"PBEsol": 1.87, "RPBE": 1.67}, "top_over_the_element_eV": {"PBEsol": 1.72, "RPBE": 1.57}, "end_over_start_eV": {"PBEsol": 0.78, "RPBE": 0.7}, "log10_of_the_hop's_rate_per_s": {"100 °C": {"r²SCAN": -13.3, "PBEsol": -12.4, "RPBE": -9.6, "spread": 3.7}, "400 °C": {"r²SCAN": -1.4, "PBEsol": -0.8, "RPBE": 0.7, "spread": 2.1}}, "in_r²SCAN": {"start's_distance_from_the_void_Å": 2.4, "at_the_start": {"neighbours": {"Nb": {"count": 4, "shortest_Å": 2.81, "mean_Å": 3.15}, "Ni": {"count": 7, "shortest_Å": 2.44, "mean_Å": 2.68}}, "charge_e": 0.21, "volume_Å³": 18.9, "moment_μB": 0.0, "atoms_near": "Ni 0.69 2.12 -0.99; Ni -1.36 0.85 -2.00; Ni 1.90 -1.68 -0.64; Ni -1.79 -1.27 1.43; Ni -2.68 0.59 0.09; Nb 0.76 -1.22 2.42; Ni -1.55 1.21 2.12; Ni -0.12 -2.87 0.50; Nb -2.21 -1.67 -1.20; Ni 0.11 -2.43 -1.92; Nb 0.87 0.85 -3.10; Nb -1.50 3.08 -0.05; Ni 3.41 -0.25 0.35; Nb 2.63 2.27 0.51; Nb 0.38 2.87 2.00"}, "host_atoms_displaced_over_1_Å_at_the_start": {"Nb": 1, "Ni": 3}, "rise_in_the_cell's_pressure_on_insertion_GPa": 3.35, "estimated_change_at_a_relaxed_volume_eV": {"solution_energy": -0.23, "barrier": -0.06}, "at_the_top": {"neighbours": {"Nb": {"count": 4, "shortest_Å": 2.77, "mean_Å": 3.1}, "Ni": {"count": 6, "shortest_Å": 2.36, "mean_Å": 2.59}}, "charge_e": 0.25, "volume_Å³": 18.1, "moment_μB": 0.0}, "moving_most_across_the_top": "the guest", "at_the_end": {"neighbours": {"Nb": {"count": 4, "shortest_Å": 2.87, "mean_Å": 2.94}, "Ni": {"count": 7, "shortest_Å": 2.46, "mean_Å": 2.7}}, "charge_e": 0.13, "volume_Å³": 18.5, "moment_μB": 0.0}, "jump_Å": 2.27, "neighbours_left_behind": 7, "other_atoms_that_moved_over_1_Å": ["Ni 2.1", "Ni 2.1", "Nb 1.8", "Ni 1.6"], "band": [[0.0, 0.0], [0.1, 0.4], [0.3, 1.13], [0.8, 1.75], [1.4, 1.99], [1.8, 1.88], [2.0, 1.85], [2.4, 1.54], [2.3, 1.05], [2.3, 0.91], [2.3, 0.92]], "band's_warnings": ["neb_end_point"], "other_bands'_tops_eV": ["2.26", "2.75", "2.15 (unfinished)", "3.60 (unfinished)"], "moved_with_spin": false, "rise_in_the_cell's_pressure_from_start_to_top_GPa": 0.39}}, {"cell": 3, "took_the_site_of_a_host_atom": "Ni", "doubts": ["Some of these results are doubtful; see the notes after them."], "solution_energy_eV": {"r²SCAN": -0.21, "PBEsol": -0.2, "RPBE": -0.14}, "log10_of_the_hop's_rate_per_s": {"100 °C": {"r²SCAN": -15.5, "PBEsol": -15.6, "RPBE": -14.3, "spread": 1.3}, "400 °C": {"r²SCAN": -2.6, "PBEsol": -2.6, "RPBE": -1.9, "spread": 0.7}}, "in_r²SCAN": {"start's_distance_from_the_void_Å": 1.6, "at_the_start": {"neighbours": {"Nb": {"count": 7, "shortest_Å": 2.77, "mean_Å": 2.87}, "Ni": {"count": 4, "shortest_Å": 2.62, "mean_Å": 2.8}}, "charge_e": -0.4, "volume_Å³": 19.6, "moment_μB": 0.0}, "host_atoms_displaced_over_1_Å_at_the_start": {"Ni": 2}, "rise_in_the_cell's_pressure_on_insertion_GPa": 3.19, "estimated_change_at_a_relaxed_volume_eV": {"solution_energy": -0.21, "barrier": -0.14}, "at_the_top": {"neighbours": {"Nb": {"count": 5, "shortest_Å": 2.86, "mean_Å": 2.98}, "Ni": {"count": 6, "shortest_Å": 2.48, "mean_Å": 2.64}}, "charge_e": -0.1, "volume_Å³": 19.8, "moment_μB": 0.0}, "moving_most_across_the_top": "Ni, 7.1 Å from the guest", "at_the_end": {"neighbours": {"Nb": {"count": 6, "shortest_Å": 2.87, "mean_Å": 3.1}, "Ni": {"count": 6, "shortest_Å": 2.49, "mean_Å": 2.64}}, "charge_e": -0.1, "volume_Å³": 19.8, "moment_μB": 0.0}, "jump_Å": 2.12, "neighbours_left_behind": 6, "other_atoms_that_moved_over_1_Å": ["Nb 2.6", "Ni 2.6"], "band": [[0.0, 0.0], [0.1, 0.17], [0.5, 0.86], [0.8, 1.63], [1.2, 1.87], [1.7, 1.83], [2.2, 1.86], [2.3, 2.0], [2.3, 2.08], [2.3, 1.94], [2.1, 1.87]], "other_bands'_tops_eV": ["2.90 (unfinished)", "3.37 (unfinished)", "3.61 (unfinished)"], "moved_with_spin": false, "rise_in_the_cell's_pressure_from_start_to_top_GPa": 0.94}, "notes_on_the_results": {"doubts": ["The motion across the top is chiefly that of other atoms, so the barrier of the hopping atom's own step may differ."]}}], "run_times": ["a search for paths on the learned potential PET-MAD-S 1.6 (101 atoms): 4,755 s on 16 vCPUs (AMD EPYC).", "r²SCAN relaxations and elastic bands in our DFT code, for a guest in a void, 20 runs (101 atoms): 37 to 145 s each on one H100.", "searches for saddles and their ends with a learned potential, and not DFT, 9 runs (101 atoms): 62 to 198 s each on one shared H100.", "a search for paths on the learned potential PET-MAD-S 1.6, 4 runs (101 atoms): 1,369 to 2,660 s each on 4 vCPUs (AMD EPYC, Intel Xeon).", "searches for lower electronic states, and single points in r²SCAN, PBEsol and RPBE, in our DFT code, 6 runs (101 atoms): 113 to 141 s each on one H100.", "r²SCAN relaxation of an element's crystal in our DFT code (2 atoms): 33 s on 8 vCPUs (AMD EPYC).", "PBEsol relaxation of an element's crystal in our DFT code (2 atoms): 26 s on 8 vCPUs (AMD EPYC).", "RPBE relaxation of an element's crystal in our DFT code (2 atoms): 28 s on 8 vCPUs (AMD EPYC).", "searches for lower electronic states, and single points in r²SCAN, PBEsol and RPBE, in our DFT code, 3 runs (100 atoms): 40 to 52 s each on one H200."]}